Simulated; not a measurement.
{"formula": "Ag2Br4Cl", "space_group": "C2/m", "property": "optical response and colour of a metal", "method": {"name": "r²SCAN+rVV10", "program": "dft", "known_error": "In our tests on 21 metals, its reflectance near 633 nm missed the measured one by 4 percentage points in the median, but by 19 to 28 in copper, TiN and AuAl₂, and in an earlier test by 38 in VN."}, "notes": ["The spectrum is that of independent particles, without local fields or spin–orbit coupling. The free electrons' damping isn't calculated, but taken as 0.1 eV. The transitions between bands are smeared by 0.1 eV, and their lifetimes, which would smooth peaks and dips, are left out.", "A reflectance is a flat surface's at normal incidence, and the colour is that of its mirror reflection in daylight. They and ε are means over polarisations. The film is free-standing and has that mean ε, and the sunlight is AM1.5G. The sphere is far smaller than the wavelength, and a value for a range is a mean over photon energy. The dip is the lowest clear local minimum from 390 to 750 nm, and its place is only rough.", "r²SCAN+rVV10 puts the filled d bands of Ag too high, so any transitions from them begin too low, in a true metal by some tenths of an eV."], "caution": "The crystal's structure or ground state is in some doubt; see the notes after the results.", "structure": {"cell": {"a": 13.166, "b": 7.946, "c": 7.85, "beta": 109.96}, "sites": [["Ag", "2a", 0, 0, 0], ["Ag", "2c", 0, 0, 0.5], ["Ag", "4e", 0.25, 0.25, 0], ["Br", "4i", 0.2728, 0, 0.5396], ["Br", "4i", 0.3545, 0, 0.8735], ["Br", "8j", 0.0502, 0.2265, 0.74], ["Cl", "4i", 0.1999, 0, 0.2003]], "relaxed_in": "r²SCAN+rVV10", "starting_structure": "a calculated one from the Alexandria database"}, "values": {"unscreened_plasma_energy_of_free_electrons_eV": null, "polarisation_of_plasmon_and_onset": "none, as they are those of the mean ε", "lowest_plasmon_eV": null, "interband_onset_eV": null, "reflectance_percent": {"450 nm": 25, "550 nm": 22, "633 nm": 22, "650 nm": 21}, "permittivity_at_633_nm": {"ε1": 6.0, "ε2": 5.0}, "dip_in_reflectance": {"wavelength_nm": 420, "reflectance_percent": 11}, "interband_ε2": {"0.5 eV": 21, "0.75 eV": 6.8, "1 eV": 1.5, "1.25 eV": 1.5, "1.5 eV": 3.3, "2 eV": 5.5, "3 eV": 1.8, "5 eV": 1.4}, "colour_CIELAB": {"L*": 55, "a*": -2, "b*": 0, "C*": 2}, "sunlight_absorbed_by_an_opaque_piece_percent": 78, "daylight_through_a_10_nm_film_percent": 56, "width_of_hyperbolic_range_eV": 0.0, "absorption_of_a_small_sphere_in_water_um2_per_um3": {"400 to 700 nm": 13, "700 to 1350 nm": 4.1}, "mean_interband_ε2_from_800_to_2500_nm": 4.9}, "ground_state": {"method": "r²SCAN+rVV10", "program": "dft", "energy_above_hull_meV_per_atom": 37, "magnetic_order": "none"}, "notes_on_the_results": {"notes": ["In this method it is a semimetal, whose few free carriers depend on how the Fermi level is smeared. Their plasma energy comes out about 0.4 eV (0.5 nearly perpendicular to the ab plane, 0.4 along b and 0.3 at 7° from a), which is too rough to count as a value, and the plasmon gets none either.", "Up to 8 eV, the mean ε₂ of the transitions between bands has local peaks of 7.1 at 2.4 eV, 3.7 at 3.9 eV and 3.9 at 6.6 eV. It is already over 1 at 0.3 eV, the lowest energy that is looked at, so no onset is given. But it falls under 1 higher up. Counting only energies below 5 eV, it stays there longest from 4.58 eV, and that stretch ends at 4.83 eV.", "At 633 nm, by axis, ε is 2.9 + 2.2i along b, 4.3 + 1.5i along a and 11 + 11i perpendicular to the ab plane. Depending on the polarisation, the reflectance runs from 12 to 40%, a contrast of 27 points by the unrounded values.", "Between 0.5 and 5 eV, a small sphere of it in water absorbs with its most prominent peak at 4.46 eV, where its cross-section for each volume is 47 μm² per μm³ and ε is −2.1 + 3.0i for the polarisation that absorbs most. The sphere's plasmon needs ε₁ near −3.5 and a small ε₂.", "From 3.95 eV to 4.65 eV, ε₁ is negative for one polarisation and positive for another, and that is the widest of several such stretches. But to count as hyperbolic it has to be larger in size than ε₂ in both, and no such range is 0.05 eV wide. Within that stretch it comes nearest at 4.44 eV, where ε is −2.3 + 3.2i perpendicular to the ab plane and 4.0 + 0.28i along a.", "The remaining notes are on the crystal's structure and ground state.", "The crystal's relaxation began in space group P-1 with 14 atoms in the primitive cell, and ended within 0.03 Å of the higher symmetry of space group C2/m.", "By the formula's charges, there are holes on its Ag or its anions, which r²SCAN+rVV10 may spread too far. So the real crystal may have moments or a gap, as most other salts with such holes do in our calculations."]}, "run_times": {"this_property": ["r²SCAN+rVV10 single point with independent-particle optics (14 atoms, 180 k-points, 180 bands, k·p interpolation between the k-points): 62 s on 16 vCPUs (Intel Xeon)."]}}